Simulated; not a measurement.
{"formula": "Ag2MgSnS4", "space_group": "I-4", "property": "point defect", "of": {"defect": "Li on Mg's site"}, "method": {"name": "HSE06 supercell at one k-point, with the atoms held where r²SCAN left them after a search in PBEsol, and corrected for its size", "program": "VASP 6.6.1, with our DFT code for the band gap and the permittivities, and pydefect 0.10.1 for the correction", "known_error": "Only two deep acceptors' levels were checked, which were 0.06 and 0.13 eV deeper than measured."}, "notes": ["Charges from +1 to −1 were calculated, in a supercell of 48 atoms whose images lie 10.8 Å apart. There, at one mean-value k-point, away from Γ, VASP relaxed ten defect structures with PBEsol, and then, with r²SCAN, the best at each charge that the defect held. A relaxation stops, often at its first step in the second functional, once it is predicted to gain under 4 meV more in the first or 8 meV in the second, and that gain is counted. One that runs out of steps may have up to 50 meV left. The size correction (after Kumagai and Oba) uses a static permittivity of 8.4.", "Only the nearest neighbours are listed, so longer bonds may be left out.", "The remaining notes are on the crystal's structure and ground state.", "r²SCAN puts Cu's and Ag's filled d levels too high, so such a compound's gap is typically 0.6 to 1.1 eV too narrow, and can close."], "caution": "Some of these results are doubtful; see the notes after them.", "values": {"host_band_gap_eV": 1.93, "stable_charges": [0, -1], "transition_levels": [{"charges": "0/-1", "above_valence_band_eV": null, "below_conduction_band_eV": null}]}, "structure": {"cell": {"a": 5.84, "c": 11.214}, "sites": [["Ag", "2a", 0, 0, 0], ["Ag", "2c", 0, 0.5, 0.25], ["Mg", "2b", 0, 0, 0.5], ["Sn", "2d", 0, 0.5, 0.75], ["S", "8g", 0.2306, 0.254, 0.6254]], "relaxed_in": "r²SCAN", "starting_structure": "a calculated one from the Alexandria database"}, "ground_state": {"method": "r²SCAN", "program": "our DFT code", "energy_above_hull_meV_per_atom": 5, "magnetic_order": "none"}, "notes_on_the_results": {"notes": ["VASP then ran HSE06 on two of the defect's structures and on the perfect cell, with the atoms held. Those are the states that were stable in r²SCAN or might become so, and the hybrid hasn't tested any other charge. The valence-band top is the perfect cell's highest level, moved by r²SCAN's step from its k-point to the true top, and the gap of 1.9 eV is HSE06's by our DFT code. These values leave out spin–orbit coupling, which hardly changes the ground state's gap.", "A carrier is widely spread in the hybrid. In so small a cell its exchange with itself and the size correction then make its level too deep, so that isn't settled. In our tests such acceptors came out 0.15 to 0.35 eV deeper than measured.", "As the Fermi level rises through the gap, the defect's charge goes from 0 to −1. (0/−1) isn't settled, and came out 0.21 eV above the valence-band top and 1.71 eV below the conduction-band bottom. No positive state was found to be stable in the gap.", "Counting from the valence-band top, the study from r²SCAN's energies, in the same gap, has (0/−1) at 0.10 eV.", "At a charge of −1, it has 4 S at 2.41 Å, where Mg had 4 S at 2.45 Å. At a charge of 0, with one unpaired electron, it has 4 S at 2.43 Å, where Mg had 4 S at 2.45 Å.", "At a charge of 0 a carrier has a wide orbital, which in so small a cell gains up to 0.11 eV too much by exchange with itself, so it may be bound that much less."]}, "run_times": {"this_property": ["Our DFT code, r²SCAN single point (8 atoms, 4×4×4 k-mesh): 9 s on 4 vCPUs (Intel Xeon).", "Our DFT code, HSE06 single point (8 atoms, 75 k-points): 37 s on 16 vCPUs (AMD EPYC).", "Our DFT code, r²SCAN single point with band energies (8 atoms, 5×5×5 k-mesh, bands at 4 k-points): 8 s on 4 vCPUs (AMD EPYC).", "Our DFT code, r²SCAN DFPT Γ-point phonons, permittivity and Born charges with their ground state (8 atoms, 128 k-points, further k-points of its own for the field's response): 54 s on 16 vCPUs (AMD EPYC).", "pydefect, finite-size charge corrections, 13 runs: 2 to 3 s each on 4 vCPUs, summing to 36 s.", "Its runs, timed or not, include those on the perfect crystal, and the semilocal search for the defect's structures."]}}